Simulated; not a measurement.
{"material": "amorphous Al₀.₇Lu₀.₃O₀.₉₁N₀.₃₉ on GaN", "family": "amorphous insulators on GaN and silicon carbide", "design": {"channel": "GaN", "host": "Al", "guest": "Lu", "share": 0.3, "nitrogen": 0.3}, "what": "one periodic stack of amorphous Al₀.₇Lu₀.₃O₀.₉₁N₀.₃₉ and GaN(0001), with two interfaces", "formula": "Al37Ga120Lu16H18N143O54", "method": "Quenched from the melt with the learned potential PET-MAD, and partly relaxed in r²SCAN with the channel's inner planes held. The barriers use this stack's line-up, HSE06 edges for the channel, and dielectric-dependent PBE0 edges for the vibrating glass. The channel is two mirrored halves, whose backs are capped with hydrogen and face each other across a gap.", "check_against_measurements": {"summary": "Barriers for holes were compared with 18 photoemission values from three groups, mostly of simple oxides on GaN. A change of insulator within one group's values was 0.63 eV off, against 1.03 eV for predicting no change, but among the metal oxides alone it was hardly better than predicting no change. Barriers for electrons failed the same check (1.6 eV off, no better than no change), and oxynitrides, the interface's own dipole and the other properties are unchecked.", "properties": {"barrier for holes": {"bar": "missed, with an error in a change of 0.63 eV, where 0.5 was allowed and predicting no change gives 1.03", "least_change_taken_as_resolved": "0.65 eV"}}, "failed": {"barrier for electrons": "an error in a change of 1.63 eV, against a bar of 0.50 and 1.60 for predicting no change"}}, "known_limit": "Against 12 measured cases on GaN and SiC, ten of this method's conduction edges were within about 0.8 eV, as often high as low. MgO's was about 3 eV too low, and that of an oxide of Al and Ti 1.5 eV too high. So a change in the barrier for electrons between insulators was no better than predicting none.", "caveats": ["By our own rule, a cell is partly crystallised if its cations' strongest Bragg peak is over half a perfect crystal's. Glassy ones have 0.15 to 0.4 of it, and some lie between.", "The hybrid's gaps of these glasses can miss those of real films by about 2 eV either way. Silica's is 9.9 eV against a measured 8.9 (Afanas'ev and Stesmans, 2000), and MgO's barriers on GaN are 2.3 eV for holes and 0.1 for electrons, against a measured 1.2 and 2.8 (Supardan and colleagues, 2019)."], "against_photoemission": "This very pair wasn't compared. In the check's Al₂O₃ on GaN, the insulator's conduction edge over the channel's valence edge is 0.13 eV above the median of 3 series of measurements (whose values span 0.8 eV), and the barrier for holes is within 0.1 eV of the median of 2 series of measurements (whose values span 0.8 eV). Nitrogen moves the valence edge, and this design may miss by another amount.", "quench_ps": 14.1, "partly_crystallised": false, "strongest_bragg_peak_of_the_cations": 0.348, "barriers_ev": {"electrons": 1.574, "holes": 0.195}, "r2scan_gap_at_one_k_point_ev": 0.599, "largest_force_left_ev_angstrom": 0.069, "structure_from_learned_potential": {"lattice_angstrom": [[9.567, 5.524, 0.0], [-9.567, 5.524, 0.0], [0.0, 0.0, 46.138]], "sites_fractional": [["Ga", 0.0013, 0.4986, 0.606], ["Ga", 0.1663, 0.8328, 0.6056], ["Ga", 0.9965, 0.0002, 0.6097], ["Ga", 0.1659, 0.3333, 0.6071], ["Ga", 0.3353, 0.6716, 0.6092], ["Ga", 0.334, 0.1666, 0.6107], ["Ga", 0.4997, 0.5019, 0.6074], ["Ga", 0.6647, 0.8312, 0.6061], ["Ga", 0.4994, 0.9979, 0.609], ["Ga", 0.6666, 0.3308, 0.6067], ["Ga", 0.8338, 0.6649, 0.6077], ["Ga", 0.8325, 0.1649, 0.6045], ["N", 0.1684, 0.6672, 0.5936], ["N", 0.3311, 0.0021, 0.5942], ["N", 0.1655, 0.1655, 0.5958], ["N", 0.332, 0.5018, 0.5945], ["N", 0.499, 0.8318, 0.5934], ["N", 0.4989, 0.3333, 0.5952], ["N", 0.6676, 0.6634, 0.5938], ["N", 0.8327, 0.997, 0.5938], ["N", 0.6641, 0.1638, 0.593], ["N", 0.8333, 0.4991, 0.5938], ["N", 0.9987, 0.835, 0.5947], ["N", 0.003, 0.3338, 0.5926], ["Ga", 0.1678, 0.6669, 0.5513], ["Ga", 0.3337, 0.0012, 0.552], ["Ga", 0.1668, 0.1661, 0.5525], ["Ga", 0.3332, 0.5006, 0.5518], ["Ga", 0.4994, 0.8332, 0.5516], ["Ga", 0.4994, 0.3329, 0.5521], ["Ga", 0.667, 0.6659, 0.5515], ["Ga", 0.8338, 0.9993, 0.5514], ["Ga", 0.6653, 0.1656, 0.5513], ["Ga", 0.8331, 0.4999, 0.5514], ["Ga", 0.9997, 0.8339, 0.5519], ["Ga", 0.0009, 0.3337, 0.5507], ["N", 0.0, 0.5, 0.538], ["N", 0.1667, 0.8333, 0.538], ["N", 0.0, 0.0, 0.538], ["N", 0.1667, 0.3333, 0.538], ["N", 0.3333, 0.6667, 0.538], ["N", 0.3333, 0.1667, 0.538], ["N", 0.5, 0.5, 0.538], ["N", 0.6667, 0.8333, 0.538], ["N", 0.5, 0.0, 0.538], ["N", 0.6667, 0.3333, 0.538], ["N", 0.8333, 0.6667, 0.538], ["N", 0.8333, 0.1667, 0.538], ["Ga", 0.0, 0.5, 0.4955], ["Ga", 0.1667, 0.8333, 0.4955], ["Ga", 0.0, 0.0, 0.4955], ["Ga", 0.1667, 0.3333, 0.4955], ["Ga", 0.3333, 0.6667, 0.4955], ["Ga", 0.3333, 0.1667, 0.4955], ["Ga", 0.5, 0.5, 0.4955], ["Ga", 0.6667, 0.8333, 0.4955], ["Ga", 0.5, 0.0, 0.4955], ["Ga", 0.6667, 0.3333, 0.4955], ["Ga", 0.8333, 0.6667, 0.4955], ["Ga", 0.8333, 0.1667, 0.4955], ["N", 0.1667, 0.6667, 0.4817], ["N", 0.3333, 1.0, 0.4817], ["N", 0.1667, 0.1667, 0.4817], ["N", 0.3333, 0.5, 0.4817], ["N", 0.5, 0.8333, 0.4817], ["N", 0.5, 0.3333, 0.4817], ["N", 0.6667, 0.6667, 0.4817], ["N", 0.8333, 1.0, 0.4817], ["N", 0.6667, 0.1667, 0.4817], ["N", 0.8333, 0.5, 0.4817], ["N", 0.0, 0.8333, 0.4817], ["N", 1.0, 0.3333, 0.4817], ["Ga", 0.1667, 0.6667, 0.4393], ["Ga", 0.3333, 1.0, 0.4393], ["Ga", 0.1667, 0.1667, 0.4393], ["Ga", 0.3333, 0.5, 0.4393], ["Ga", 0.5, 0.8333, 0.4393], ["Ga", 0.5, 0.3333, 0.4393], ["Ga", 0.6667, 0.6667, 0.4393], ["Ga", 0.8333, 1.0, 0.4393], ["Ga", 0.6667, 0.1667, 0.4393], ["Ga", 0.8333, 0.5, 0.4393], ["Ga", 0.0, 0.8333, 0.4393], ["Ga", 1.0, 0.3333, 0.4393], ["N", 0.0, 0.5, 0.4254], ["N", 0.1667, 0.8333, 0.4254], ["N", 0.0, 0.0, 0.4254], ["N", 0.1667, 0.3333, 0.4254], ["N", 0.3333, 0.6667, 0.4254], ["N", 0.3333, 0.1667, 0.4254], ["N", 0.5, 0.5, 0.4254], ["N", 0.6667, 0.8333, 0.4254], ["N", 0.5, 0.0, 0.4254], ["N", 0.6667, 0.3333, 0.4254], ["N", 0.8333, 0.6667, 0.4254], ["N", 0.8333, 0.1667, 0.4254], ["Ga", 0.0, 0.5, 0.383], ["Ga", 0.1667, 0.8333, 0.383], ["Ga", 0.0, 0.0, 0.383], ["Ga", 0.1667, 0.3333, 0.383], ["Ga", 0.3333, 0.6667, 0.383], ["Ga", 0.3333, 0.1667, 0.383], ["Ga", 0.5, 0.5, 0.383], ["Ga", 0.6667, 0.8333, 0.383], ["Ga", 0.5, 0.0, 0.383], ["Ga", 0.6667, 0.3333, 0.383], ["Ga", 0.8333, 0.6667, 0.383], ["Ga", 0.8333, 0.1667, 0.383], ["N", 0.1667, 0.6667, 0.3691], ["N", 0.3333, 1.0, 0.3691], ["N", 0.1667, 0.1667, 0.3691], ["N", 0.3333, 0.5, 0.3691], ["N", 0.5, 0.8333, 0.3691], ["N", 0.5, 0.3333, 0.3691], ["N", 0.6667, 0.6667, 0.3691], ["N", 0.8333, 1.0, 0.3691], ["N", 0.6667, 0.1667, 0.3691], ["N", 0.8333, 0.5, 0.3691], ["N", 0.0, 0.8333, 0.3691], ["N", 1.0, 0.3333, 0.3691], ["H", 0.3333, 1.0, 0.347], ["H", 0.1667, 0.1667, 0.347], ["H", 0.3333, 0.5, 0.347], ["H", 0.5, 0.8333, 0.347], ["H", 0.6667, 0.6667, 0.347], ["H", 0.6667, 0.1667, 0.347], ["H", 0.8333, 0.5, 0.347], ["H", 0.0, 0.8333, 0.347], ["H", 1.0, 0.3333, 0.347], ["Ga", 0.0058, 0.502, 0.003], ["Ga", 0.1663, 0.8326, 0.9985], ["Ga", 0.0056, 0.004, 0.9992], ["Ga", 0.1703, 0.336, 0.0006], ["Ga", 0.34, 0.6661, 0.9982], ["Ga", 0.3365, 0.1666, 0.0011], ["Ga", 0.5042, 0.4998, 0.9997], ["Ga", 0.6744, 0.836, 0.9998], ["Ga", 0.5037, 0.9978, 0.9998], ["Ga", 0.6702, 0.3365, 0.0007], ["Ga", 0.8338, 0.667, 0.9984], ["Ga", 0.837, 0.1693, 0.9991], ["N", 0.1757, 0.6718, 0.0128], ["N", 0.3356, 0.9976, 0.0125], ["N", 0.1708, 0.1679, 0.0146], ["N", 0.3375, 0.503, 0.0139], ["N", 0.5041, 0.8312, 0.0131], ["N", 0.5026, 0.3302, 0.0148], ["N", 0.6704, 0.6687, 0.0136], ["N", 0.8385, 0.004, 0.0139], ["N", 0.6685, 0.167, 0.0131], ["N", 0.8372, 0.5045, 0.0143], ["N", 0.0006, 0.8329, 0.0129], ["N", 0.0017, 0.3325, 0.0149], ["Ga", 0.169, 0.6683, 0.056], ["Ga", 0.3336, 0.9996, 0.0558], ["Ga", 0.1669, 0.1667, 0.0565], ["Ga", 0.334, 0.5007, 0.0561], ["Ga", 0.5005, 0.8324, 0.0559], ["Ga", 0.5002, 0.3329, 0.0566], ["Ga", 0.6673, 0.6669, 0.056], ["Ga", 0.8344, 0.0008, 0.0561], ["Ga", 0.6673, 0.167, 0.0559], ["Ga", 0.8334, 0.5012, 0.0565], ["Ga", 0.9997, 0.8331, 0.0557], ["Ga", 0.0, 0.3323, 0.0567], ["N", 0.0, 0.5, 0.0702], ["N", 0.1667, 0.8333, 0.0702], ["N", 0.0, 0.0, 0.0702], ["N", 0.1667, 0.3333, 0.0702], ["N", 0.3333, 0.6667, 0.0702], ["N", 0.3333, 0.1667, 0.0702], ["N", 0.5, 0.5, 0.0702], ["N", 0.6667, 0.8333, 0.0702], ["N", 0.5, 0.0, 0.0702], ["N", 0.6667, 0.3333, 0.0702], ["N", 0.8333, 0.6667, 0.0702], ["N", 0.8333, 0.1667, 0.0702], ["Ga", 0.0, 0.5, 0.1126], ["Ga", 0.1667, 0.8333, 0.1126], ["Ga", 0.0, 0.0, 0.1126], ["Ga", 0.1667, 0.3333, 0.1126], ["Ga", 0.3333, 0.6667, 0.1126], ["Ga", 0.3333, 0.1667, 0.1126], ["Ga", 0.5, 0.5, 0.1126], ["Ga", 0.6667, 0.8333, 0.1126], ["Ga", 0.5, 0.0, 0.1126], ["Ga", 0.6667, 0.3333, 0.1126], ["Ga", 0.8333, 0.6667, 0.1126], ["Ga", 0.8333, 0.1667, 0.1126], ["N", 0.1667, 0.6667, 0.1265], ["N", 0.3333, 1.0, 0.1265], ["N", 0.1667, 0.1667, 0.1265], ["N", 0.3333, 0.5, 0.1265], ["N", 0.5, 0.8333, 0.1265], ["N", 0.5, 0.3333, 0.1265], ["N", 0.6667, 0.6667, 0.1265], ["N", 0.8333, 1.0, 0.1265], ["N", 0.6667, 0.1667, 0.1265], ["N", 0.8333, 0.5, 0.1265], ["N", 0.0, 0.8333, 0.1265], ["N", 1.0, 0.3333, 0.1265], ["Ga", 0.1667, 0.6667, 0.1689], ["Ga", 0.3333, 1.0, 0.1689], ["Ga", 0.1667, 0.1667, 0.1689], ["Ga", 0.3333, 0.5, 0.1689], ["Ga", 0.5, 0.8333, 0.1689], ["Ga", 0.5, 0.3333, 0.1689], ["Ga", 0.6667, 0.6667, 0.1689], ["Ga", 0.8333, 1.0, 0.1689], ["Ga", 0.6667, 0.1667, 0.1689], ["Ga", 0.8333, 0.5, 0.1689], ["Ga", 0.0, 0.8333, 0.1689], ["Ga", 1.0, 0.3333, 0.1689], ["N", 0.0, 0.5, 0.1827], ["N", 0.1667, 0.8333, 0.1827], ["N", 0.0, 0.0, 0.1827], ["N", 0.1667, 0.3333, 0.1827], ["N", 0.3333, 0.6667, 0.1827], ["N", 0.3333, 0.1667, 0.1827], ["N", 0.5, 0.5, 0.1827], ["N", 0.6667, 0.8333, 0.1827], ["N", 0.5, 0.0, 0.1827], ["N", 0.6667, 0.3333, 0.1827], ["N", 0.8333, 0.6667, 0.1827], ["N", 0.8333, 0.1667, 0.1827], ["Ga", 0.0, 0.5, 0.2252], ["Ga", 0.1667, 0.8333, 0.2252], ["Ga", 0.0, 0.0, 0.2252], ["Ga", 0.1667, 0.3333, 0.2252], ["Ga", 0.3333, 0.6667, 0.2252], ["Ga", 0.3333, 0.1667, 0.2252], ["Ga", 0.5, 0.5, 0.2252], ["Ga", 0.6667, 0.8333, 0.2252], ["Ga", 0.5, 0.0, 0.2252], ["Ga", 0.6667, 0.3333, 0.2252], ["Ga", 0.8333, 0.6667, 0.2252], ["Ga", 0.8333, 0.1667, 0.2252], ["N", 0.1667, 0.6667, 0.239], ["N", 0.3333, 1.0, 0.239], ["N", 0.1667, 0.1667, 0.239], ["N", 0.3333, 0.5, 0.239], ["N", 0.5, 0.8333, 0.239], ["N", 0.5, 0.3333, 0.239], ["N", 0.6667, 0.6667, 0.239], ["N", 0.8333, 1.0, 0.239], ["N", 0.6667, 0.1667, 0.239], ["N", 0.8333, 0.5, 0.239], ["N", 0.0, 0.8333, 0.239], ["N", 1.0, 0.3333, 0.239], ["H", 0.3333, 1.0, 0.2611], ["H", 0.1667, 0.1667, 0.2611], ["H", 0.3333, 0.5, 0.2611], ["H", 0.5, 0.8333, 0.2611], ["H", 0.6667, 0.6667, 0.2611], ["H", 0.6667, 0.1667, 0.2611], ["H", 0.8333, 0.5, 0.2611], ["H", 0.0, 0.8333, 0.2611], ["H", 1.0, 0.3333, 0.2611], ["Lu", 0.0752, 0.6412, 0.9282], ["Lu", 0.7065, 0.214, 0.7336], ["N", 0.7038, 0.3786, 0.7915], ["O", 0.7129, 0.8199, 0.7483], ["O", 0.4938, 0.6447, 0.8782], ["O", 0.8353, 0.2709, 0.6939], ["Al", 0.8692, 0.7693, 0.8221], ["O", 0.2726, 0.5013, 0.842], ["N", 0.2716, 0.7405, 0.8006], ["O", 0.8129, 0.6701, 0.956], ["Al", 0.2002, 0.0675, 0.7773], ["N", 0.8051, 0.192, 0.7846], ["N", 0.2869, 0.9088, 0.6988], ["O", 0.8581, 0.6708, 0.6486], ["O", 0.2893, 0.0557, 0.8106], ["O", 0.0848, 0.5527, 0.8528], ["N", 0.4735, 0.9839, 0.6483], ["Lu", 0.9843, 0.3469, 0.8834], ["Lu", 0.5874, 0.0567, 0.8683], ["Al", 0.9936, 0.6457, 0.6618], ["N", 0.0221, 0.0592, 0.7813], ["N", 0.7067, 0.6213, 0.8122], ["O", 0.8587, 0.1921, 0.6432], ["Lu", 0.1628, 0.9855, 0.6728], ["Al", 0.169, 0.0003, 0.9446], ["O", 0.5244, 0.1035, 0.7633], ["N", 0.1561, 0.9017, 0.7586], ["Al", 0.5524, 0.6612, 0.7396], ["O", 0.5633, 0.2735, 0.7134], ["Al", 0.9964, 0.647, 0.8531], ["O", 0.8923, 0.9091, 0.8425], ["Al", 0.6878, 0.4583, 0.8274], ["O", 0.151, 0.8054, 0.648], ["N", 0.5038, 0.4716, 0.9605], ["Al", 0.1204, 0.8, 0.7224], ["Lu", 0.0262, 0.2484, 0.7658], ["O", 0.8249, 0.9766, 0.701], ["N", 0.5814, 0.7105, 0.6998], ["O", 0.7512, 0.259, 0.8714], ["O", 0.7098, 0.8677, 0.9593], ["Al", 0.3428, 0.3477, 0.6636], ["Lu", 0.4607, 0.437, 0.8799], ["Lu", 0.8652, 0.0684, 0.8196], ["N", 0.0027, 0.4936, 0.6479], ["O", 0.5233, 0.9724, 0.9601], ["O", 0.334, 0.8994, 0.8586], ["Al", 0.1682, 0.5057, 0.6621], ["N", 0.2593, 0.4616, 0.7567], ["Al", 0.2251, 0.392, 0.72], ["Al", 0.7537, 0.4103, 0.8882], ["Al", 0.367, 0.3963, 0.7738], ["N", 0.6247, 0.4418, 0.9045], ["O", 0.1799, 0.5273, 0.907], ["Al", 0.1843, 0.3193, 0.8334], ["O", 0.3124, 0.3166, 0.8072], ["N", 0.0113, 0.0096, 0.9571], ["Al", 0.4353, 0.8352, 0.934], ["N", 0.8984, 0.4434, 0.9119], ["Al", 0.8742, 0.3885, 0.7839], ["O", 0.0124, 0.2059, 0.8497], ["Al", 0.2287, 0.8874, 0.889], ["Al", 0.3602, 0.2173, 0.8304], ["Al", 0.1503, 0.5398, 0.8184], ["Al", 0.3298, 0.8385, 0.6656], ["Lu", 0.396, 0.9171, 0.7416], ["O", 0.6904, 0.9728, 0.8475], ["N", 0.8659, 0.879, 0.9043], ["Al", 0.6609, 0.8907, 0.7179], ["O", 0.7071, 0.3676, 0.9606], ["Al", 0.0117, 0.1788, 0.9456], ["O", 0.3252, 0.2307, 0.7553], ["Al", 0.8389, 0.3273, 0.6588], ["Al", 0.0855, 0.7224, 0.7813], ["Al", 0.3464, 0.9233, 0.8195], ["Lu", 0.6895, 0.8322, 0.8795], ["Al", 0.7119, 0.5503, 0.7764], ["O", 0.8855, 0.6765, 0.7638], ["N", 0.1784, 0.3319, 0.9597], ["O", 0.6834, 0.3195, 0.6472], ["O", 0.2946, 0.8041, 0.9114], ["Lu", 0.8056, 0.8047, 0.6759], ["O", 0.2008, 0.0136, 0.9058], ["O", 0.1538, 0.8411, 0.9576], ["O", 0.1526, 0.4814, 0.6999], ["N", 0.5906, 0.9292, 0.9082], ["Lu", 0.5105, 0.1609, 0.6722], ["O", 0.5247, 0.0631, 0.822], ["Al", 0.6597, 0.4912, 0.9427], ["O", 0.9244, 0.3926, 0.7456], ["O", 0.022, 0.7567, 0.8218], ["Lu", 0.9314, 0.8841, 0.7499], ["O", 0.3587, 0.3704, 0.7021], ["O", 0.0766, 0.2256, 0.7199], ["O", 0.0126, 0.5434, 0.7964], ["O", 0.0079, 0.4948, 0.9635], ["O", 0.2565, 0.2309, 0.8577], ["O", 0.0042, 0.6304, 0.6992], ["O", 0.5955, 0.005, 0.7169], ["O", 0.9887, 0.9968, 0.6512], ["Al", 0.0453, 0.5274, 0.7228], ["Lu", 0.3136, 0.6607, 0.873], ["Al", 0.6281, 0.1741, 0.7943], ["O", 0.0123, 0.1977, 0.9077], ["Al", 0.2633, 0.4905, 0.9358], ["N", 0.3306, 0.6706, 0.6527], ["O", 0.183, 0.3525, 0.6513], ["O", 0.3462, 0.6653, 0.9542], ["O", 0.0052, 0.8667, 0.7052], ["N", 0.3358, 0.1853, 0.653], ["Al", 0.2851, 0.6427, 0.765], ["Al", 0.4631, 0.3342, 0.7299], ["Al", 0.8483, 0.8448, 0.9423], ["O", 0.6539, 0.7974, 0.6452], ["Lu", 0.9527, 0.1611, 0.6814], ["O", 0.0931, 0.3644, 0.8051], ["N", 0.5442, 0.4978, 0.7539], ["O", 0.3161, 0.1556, 0.9589], ["N", 0.8413, 0.179, 0.9559], ["N", 0.1612, 0.6773, 0.7447], ["Al", 0.6896, 0.0074, 0.9427], ["O", 0.8175, 0.5196, 0.8551], ["O", 0.3256, 0.3931, 0.9145], ["Lu", 0.0381, 0.0515, 0.8819], ["O", 0.0613, 0.7432, 0.8849], ["Al", 0.8537, 0.3561, 0.9469], ["Al", 0.3445, 0.3237, 0.9481], ["Al", 0.5001, 0.6743, 0.6644], ["O", 0.5275, 0.3346, 0.8429], ["O", 0.4499, 0.7463, 0.7484], ["O", 0.4744, 0.5082, 0.6484]]}, "structure_after_r2scan": {"lattice_angstrom": [[9.567, 5.524, 0.0], [-9.567, 5.524, 0.0], [0.0, 0.0, 46.138]], "sites_fractional": [["Ga", 0.001, 0.4978, 0.6064], ["Ga", 0.1657, 0.832, 0.606], ["Ga", 0.9958, 0.9994, 0.6103], ["Ga", 0.1656, 0.3329, 0.6077], ["Ga", 0.3349, 0.6706, 0.6097], ["Ga", 0.3334, 0.1661, 0.6114], ["Ga", 0.4995, 0.5014, 0.608], ["Ga", 0.6643, 0.8307, 0.6068], ["Ga", 0.4988, 0.9972, 0.6097], ["Ga", 0.6666, 0.3309, 0.607], ["Ga", 0.8331, 0.6643, 0.6081], ["Ga", 0.8323, 0.1644, 0.6048], ["N", 0.1681, 0.6665, 0.5938], ["N", 0.3304, 0.0015, 0.5944], ["N", 0.165, 0.1653, 0.596], ["N", 0.3319, 0.5011, 0.5947], ["N", 0.4988, 0.8311, 0.5937], ["N", 0.499, 0.3332, 0.5954], ["N", 0.6673, 0.663, 0.594], ["N", 0.8323, 0.9963, 0.594], ["N", 0.6639, 0.1637, 0.5932], ["N", 0.8335, 0.499, 0.5939], ["N", 0.9983, 0.8344, 0.5948], ["N", 0.0031, 0.3334, 0.5927], ["Ga", 0.1677, 0.6668, 0.5516], ["Ga", 0.3336, 0.0011, 0.5523], ["Ga", 0.1667, 0.1661, 0.5527], ["Ga", 0.3331, 0.5008, 0.5521], ["Ga", 0.4994, 0.8332, 0.5519], ["Ga", 0.4993, 0.3329, 0.5524], ["Ga", 0.6668, 0.6658, 0.5518], ["Ga", 0.8336, 0.9991, 0.5517], ["Ga", 0.6653, 0.1656, 0.5515], ["Ga", 0.8332, 0.5, 0.5516], ["Ga", 0.9997, 0.834, 0.5521], ["Ga", 0.0012, 0.3338, 0.551], ["N", 0.0, 0.5, 0.538], ["N", 0.1667, 0.8333, 0.538], ["N", 0.0, 0.0, 0.538], ["N", 0.1667, 0.3333, 0.538], ["N", 0.3333, 0.6667, 0.538], ["N", 0.3333, 0.1667, 0.538], ["N", 0.5, 0.5, 0.538], ["N", 0.6667, 0.8333, 0.538], ["N", 0.5, 0.0, 0.538], ["N", 0.6667, 0.3333, 0.538], ["N", 0.8333, 0.6667, 0.538], ["N", 0.8333, 0.1667, 0.538], ["Ga", 0.0, 0.5, 0.4955], ["Ga", 0.1667, 0.8333, 0.4955], ["Ga", 0.0, 0.0, 0.4955], ["Ga", 0.1667, 0.3333, 0.4955], ["Ga", 0.3333, 0.6667, 0.4955], ["Ga", 0.3333, 0.1667, 0.4955], ["Ga", 0.5, 0.5, 0.4955], ["Ga", 0.6667, 0.8333, 0.4955], ["Ga", 0.5, 0.0, 0.4955], ["Ga", 0.6667, 0.3333, 0.4955], ["Ga", 0.8333, 0.6667, 0.4955], ["Ga", 0.8333, 0.1667, 0.4955], ["N", 0.1667, 0.6667, 0.4817], ["N", 0.3333, 1.0, 0.4817], ["N", 0.1667, 0.1667, 0.4817], ["N", 0.3333, 0.5, 0.4817], ["N", 0.5, 0.8333, 0.4817], ["N", 0.5, 0.3333, 0.4817], ["N", 0.6667, 0.6667, 0.4817], ["N", 0.8333, 1.0, 0.4817], ["N", 0.6667, 0.1667, 0.4817], ["N", 0.8333, 0.5, 0.4817], ["N", 0.0, 0.8333, 0.4817], ["N", 1.0, 0.3333, 0.4817], ["Ga", 0.1667, 0.6667, 0.4393], ["Ga", 0.3333, 1.0, 0.4393], ["Ga", 0.1667, 0.1667, 0.4393], ["Ga", 0.3333, 0.5, 0.4393], ["Ga", 0.5, 0.8333, 0.4393], ["Ga", 0.5, 0.3333, 0.4393], ["Ga", 0.6667, 0.6667, 0.4393], ["Ga", 0.8333, 1.0, 0.4393], ["Ga", 0.6667, 0.1667, 0.4393], ["Ga", 0.8333, 0.5, 0.4393], ["Ga", 0.0, 0.8333, 0.4393], ["Ga", 1.0, 0.3333, 0.4393], ["N", 0.0, 0.5, 0.4254], ["N", 0.1667, 0.8333, 0.4254], ["N", 0.0, 0.0, 0.4254], ["N", 0.1667, 0.3333, 0.4254], ["N", 0.3333, 0.6667, 0.4254], ["N", 0.3333, 0.1667, 0.4254], ["N", 0.5, 0.5, 0.4254], ["N", 0.6667, 0.8333, 0.4254], ["N", 0.5, 0.0, 0.4254], ["N", 0.6667, 0.3333, 0.4254], ["N", 0.8333, 0.6667, 0.4254], ["N", 0.8333, 0.1667, 0.4254], ["Ga", 0.0, 0.5, 0.383], ["Ga", 0.1667, 0.8333, 0.383], ["Ga", 0.0, 0.0, 0.383], ["Ga", 0.1667, 0.3333, 0.383], ["Ga", 0.3333, 0.6667, 0.383], ["Ga", 0.3333, 0.1667, 0.383], ["Ga", 0.5, 0.5, 0.383], ["Ga", 0.6667, 0.8333, 0.383], ["Ga", 0.5, 0.0, 0.383], ["Ga", 0.6667, 0.3333, 0.383], ["Ga", 0.8333, 0.6667, 0.383], ["Ga", 0.8333, 0.1667, 0.383], ["N", 0.1667, 0.6667, 0.3691], ["N", 0.3333, 1.0, 0.3691], ["N", 0.1667, 0.1667, 0.3691], ["N", 0.3333, 0.5, 0.3691], ["N", 0.5, 0.8333, 0.3691], ["N", 0.5, 0.3333, 0.3691], ["N", 0.6667, 0.6667, 0.3691], ["N", 0.8333, 1.0, 0.3691], ["N", 0.6667, 0.1667, 0.3691], ["N", 0.8333, 0.5, 0.3691], ["N", 0.0, 0.8333, 0.3691], ["N", 1.0, 0.3333, 0.3691], ["H", 0.3333, 1.0, 0.347], ["H", 0.1667, 0.1667, 0.347], ["H", 0.3333, 0.5, 0.347], ["H", 0.5, 0.8333, 0.347], ["H", 0.6667, 0.6667, 0.347], ["H", 0.6667, 0.1667, 0.347], ["H", 0.8333, 0.5, 0.347], ["H", 0.0, 0.8333, 0.347], ["H", 1.0, 0.3333, 0.347], ["Ga", 0.0024, 0.5019, 0.0029], ["Ga", 0.163, 0.8329, 0.9988], ["Ga", 0.0024, 0.0046, 0.9994], ["Ga", 0.1675, 0.3362, 0.0007], ["Ga", 0.3373, 0.6664, 0.998], ["Ga", 0.3337, 0.1669, 0.001], ["Ga", 0.5013, 0.5002, 0.9999], ["Ga", 0.6711, 0.8365, 0.0003], ["Ga", 0.5008, 0.998, 0.0001], ["Ga", 0.667, 0.3367, 0.0009], ["Ga", 0.831, 0.6675, 0.9986], ["Ga", 0.8337, 0.1691, 0.9992], ["N", 0.1729, 0.6717, 0.0128], ["N", 0.333, 0.9981, 0.0127], ["N", 0.1686, 0.1682, 0.0148], ["N", 0.3347, 0.5036, 0.0141], ["N", 0.5011, 0.8312, 0.0134], ["N", 0.4998, 0.33, 0.015], ["N", 0.668, 0.6693, 0.0139], ["N", 0.8358, 0.0045, 0.0142], ["N", 0.6658, 0.1672, 0.0133], ["N", 0.8346, 0.505, 0.0145], ["N", 0.9979, 0.8334, 0.0132], ["N", 0.9989, 0.3328, 0.015], ["Ga", 0.1688, 0.6682, 0.0558], ["Ga", 0.3333, 0.9998, 0.0558], ["Ga", 0.1666, 0.1668, 0.0564], ["Ga", 0.3337, 0.5008, 0.056], ["Ga", 0.5, 0.8321, 0.0559], ["Ga", 0.4999, 0.3327, 0.0566], ["Ga", 0.6671, 0.6671, 0.056], ["Ga", 0.8341, 0.001, 0.0561], ["Ga", 0.667, 0.167, 0.0559], ["Ga", 0.8331, 0.5014, 0.0564], ["Ga", 0.9991, 0.8331, 0.0557], ["Ga", 0.9997, 0.3323, 0.0566], ["N", 0.0, 0.5, 0.0702], ["N", 0.1667, 0.8333, 0.0702], ["N", 0.0, 0.0, 0.0702], ["N", 0.1667, 0.3333, 0.0702], ["N", 0.3333, 0.6667, 0.0702], ["N", 0.3333, 0.1667, 0.0702], ["N", 0.5, 0.5, 0.0702], ["N", 0.6667, 0.8333, 0.0702], ["N", 0.5, 0.0, 0.0702], ["N", 0.6667, 0.3333, 0.0702], ["N", 0.8333, 0.6667, 0.0702], ["N", 0.8333, 0.1667, 0.0702], ["Ga", 0.0, 0.5, 0.1126], ["Ga", 0.1667, 0.8333, 0.1126], ["Ga", 0.0, 0.0, 0.1126], ["Ga", 0.1667, 0.3333, 0.1126], ["Ga", 0.3333, 0.6667, 0.1126], ["Ga", 0.3333, 0.1667, 0.1126], ["Ga", 0.5, 0.5, 0.1126], ["Ga", 0.6667, 0.8333, 0.1126], ["Ga", 0.5, 0.0, 0.1126], ["Ga", 0.6667, 0.3333, 0.1126], ["Ga", 0.8333, 0.6667, 0.1126], ["Ga", 0.8333, 0.1667, 0.1126], ["N", 0.1667, 0.6667, 0.1265], ["N", 0.3333, 1.0, 0.1265], ["N", 0.1667, 0.1667, 0.1265], ["N", 0.3333, 0.5, 0.1265], ["N", 0.5, 0.8333, 0.1265], ["N", 0.5, 0.3333, 0.1265], ["N", 0.6667, 0.6667, 0.1265], ["N", 0.8333, 1.0, 0.1265], ["N", 0.6667, 0.1667, 0.1265], ["N", 0.8333, 0.5, 0.1265], ["N", 0.0, 0.8333, 0.1265], ["N", 1.0, 0.3333, 0.1265], ["Ga", 0.1667, 0.6667, 0.1689], ["Ga", 0.3333, 1.0, 0.1689], ["Ga", 0.1667, 0.1667, 0.1689], ["Ga", 0.3333, 0.5, 0.1689], ["Ga", 0.5, 0.8333, 0.1689], ["Ga", 0.5, 0.3333, 0.1689], ["Ga", 0.6667, 0.6667, 0.1689], ["Ga", 0.8333, 1.0, 0.1689], ["Ga", 0.6667, 0.1667, 0.1689], ["Ga", 0.8333, 0.5, 0.1689], ["Ga", 0.0, 0.8333, 0.1689], ["Ga", 1.0, 0.3333, 0.1689], ["N", 0.0, 0.5, 0.1827], ["N", 0.1667, 0.8333, 0.1827], ["N", 0.0, 0.0, 0.1827], ["N", 0.1667, 0.3333, 0.1827], ["N", 0.3333, 0.6667, 0.1827], ["N", 0.3333, 0.1667, 0.1827], ["N", 0.5, 0.5, 0.1827], ["N", 0.6667, 0.8333, 0.1827], ["N", 0.5, 0.0, 0.1827], ["N", 0.6667, 0.3333, 0.1827], ["N", 0.8333, 0.6667, 0.1827], ["N", 0.8333, 0.1667, 0.1827], ["Ga", 0.0, 0.5, 0.2252], ["Ga", 0.1667, 0.8333, 0.2252], ["Ga", 0.0, 0.0, 0.2252], ["Ga", 0.1667, 0.3333, 0.2252], ["Ga", 0.3333, 0.6667, 0.2252], ["Ga", 0.3333, 0.1667, 0.2252], ["Ga", 0.5, 0.5, 0.2252], ["Ga", 0.6667, 0.8333, 0.2252], ["Ga", 0.5, 0.0, 0.2252], ["Ga", 0.6667, 0.3333, 0.2252], ["Ga", 0.8333, 0.6667, 0.2252], ["Ga", 0.8333, 0.1667, 0.2252], ["N", 0.1667, 0.6667, 0.239], ["N", 0.3333, 1.0, 0.239], ["N", 0.1667, 0.1667, 0.239], ["N", 0.3333, 0.5, 0.239], ["N", 0.5, 0.8333, 0.239], ["N", 0.5, 0.3333, 0.239], ["N", 0.6667, 0.6667, 0.239], ["N", 0.8333, 1.0, 0.239], ["N", 0.6667, 0.1667, 0.239], ["N", 0.8333, 0.5, 0.239], ["N", 0.0, 0.8333, 0.239], ["N", 1.0, 0.3333, 0.239], ["H", 0.3333, 1.0, 0.2611], ["H", 0.1667, 0.1667, 0.2611], ["H", 0.3333, 0.5, 0.2611], ["H", 0.5, 0.8333, 0.2611], ["H", 0.6667, 0.6667, 0.2611], ["H", 0.6667, 0.1667, 0.2611], ["H", 0.8333, 0.5, 0.2611], ["H", 0.0, 0.8333, 0.2611], ["H", 1.0, 0.3333, 0.2611], ["Lu", 0.0645, 0.64, 0.9278], ["Lu", 0.7003, 0.2109, 0.7342], ["N", 0.6939, 0.3745, 0.792], ["O", 0.7052, 0.8189, 0.7493], ["O", 0.4809, 0.6424, 0.8803], ["O", 0.8275, 0.2637, 0.6939], ["Al", 0.8562, 0.764, 0.8222], ["O", 0.2586, 0.495, 0.8437], ["N", 0.261, 0.7349, 0.8017], ["O", 0.807, 0.6709, 0.9569], ["Al", 0.1925, 0.0646, 0.7772], ["N", 0.7957, 0.1897, 0.7846], ["N", 0.2822, 0.9044, 0.699], ["O", 0.8564, 0.6683, 0.6488], ["O", 0.2793, 0.0529, 0.8107], ["O", 0.0736, 0.5503, 0.8533], ["N", 0.4717, 0.983, 0.6487], ["Lu", 0.9762, 0.346, 0.8826], ["Lu", 0.5765, 0.0544, 0.868], ["Al", 0.9922, 0.6445, 0.6621], ["N", 0.0157, 0.0582, 0.7816], ["N", 0.693, 0.6157, 0.8129], ["O", 0.858, 0.1913, 0.6434], ["Lu", 0.1627, 0.9841, 0.6735], ["Al", 0.1614, 0.9995, 0.9446], ["O", 0.516, 0.1019, 0.7631], ["N", 0.1477, 0.8991, 0.7586], ["Al", 0.5446, 0.6597, 0.7405], ["O", 0.5596, 0.2746, 0.7138], ["Al", 0.9849, 0.644, 0.8532], ["O", 0.8808, 0.9042, 0.8427], ["Al", 0.6765, 0.4536, 0.8277], ["O", 0.1487, 0.804, 0.648], ["N", 0.4988, 0.4703, 0.9612], ["Al", 0.1147, 0.7969, 0.7229], ["Lu", 0.0174, 0.2457, 0.7662], ["O", 0.8241, 0.9729, 0.7023], ["N", 0.5778, 0.7092, 0.7005], ["O", 0.7415, 0.2556, 0.8721], ["O", 0.7034, 0.8682, 0.9601], ["Al", 0.3412, 0.347, 0.664], ["Lu", 0.4509, 0.4353, 0.8796], ["Lu", 0.8534, 0.0638, 0.8195], ["N", 0.0016, 0.4919, 0.6482], ["O", 0.5159, 0.9708, 0.9606], ["O", 0.3231, 0.8995, 0.8587], ["Al", 0.1664, 0.5036, 0.6626], ["N", 0.251, 0.4585, 0.7572], ["Al", 0.2193, 0.3897, 0.7205], ["Al", 0.7426, 0.4072, 0.8883], ["Al", 0.3596, 0.394, 0.7739], ["N", 0.6146, 0.4401, 0.9049], ["O", 0.1709, 0.5277, 0.9076], ["Al", 0.175, 0.3161, 0.8333], ["O", 0.307, 0.3174, 0.8076], ["N", 0.0047, 0.0096, 0.9577], ["Al", 0.4261, 0.8359, 0.934], ["N", 0.8887, 0.4415, 0.9119], ["Al", 0.8644, 0.3858, 0.784], ["O", 0.0017, 0.202, 0.8497], ["Al", 0.2177, 0.8862, 0.889], ["Al", 0.3502, 0.2139, 0.8305], ["Al", 0.1395, 0.5375, 0.8188], ["Al", 0.3281, 0.8372, 0.6659], ["Lu", 0.3901, 0.9126, 0.742], ["O", 0.6835, 0.973, 0.8483], ["N", 0.8556, 0.8806, 0.9051], ["Al", 0.6576, 0.8887, 0.7181], ["O", 0.701, 0.3675, 0.961], ["Al", 0.0061, 0.179, 0.9453], ["O", 0.319, 0.2287, 0.7555], ["Al", 0.8377, 0.3255, 0.6591], ["Al", 0.0719, 0.7177, 0.7816], ["Al", 0.3348, 0.9188, 0.8194], ["Lu", 0.6783, 0.8281, 0.8799], ["Al", 0.7032, 0.5479, 0.7771], ["O", 0.878, 0.6759, 0.765], ["N", 0.1731, 0.332, 0.96], ["O", 0.6832, 0.3192, 0.6473], ["O", 0.2843, 0.8051, 0.9119], ["Lu", 0.8039, 0.8005, 0.6768], ["O", 0.1895, 0.0119, 0.906], ["O", 0.1467, 0.8413, 0.9583], ["O", 0.1474, 0.4788, 0.7003], ["N", 0.5806, 0.9292, 0.9086], ["Lu", 0.5126, 0.1615, 0.6729], ["O", 0.5142, 0.0564, 0.8216], ["Al", 0.6537, 0.4912, 0.9428], ["O", 0.9163, 0.3916, 0.7456], ["O", 0.01, 0.753, 0.8221], ["Lu", 0.9251, 0.8841, 0.7497], ["O", 0.3529, 0.3685, 0.7024], ["O", 0.0713, 0.2231, 0.72], ["O", 0.0015, 0.5393, 0.7969], ["O", 0.9998, 0.494, 0.9635], ["O", 0.2452, 0.2259, 0.8577], ["O", 0.9993, 0.6277, 0.6994], ["O", 0.5907, 0.0012, 0.7175], ["O", 0.9853, 0.9934, 0.6515], ["Al", 0.0405, 0.5258, 0.7233], ["Lu", 0.3038, 0.6604, 0.8731], ["Al", 0.6184, 0.1708, 0.7943], ["O", 0.0084, 0.2004, 0.9078], ["Al", 0.2552, 0.4896, 0.9356], ["N", 0.329, 0.6689, 0.6532], ["O", 0.1822, 0.3519, 0.6513], ["O", 0.3398, 0.665, 0.9546], ["O", 0.0011, 0.8627, 0.7049], ["N", 0.3364, 0.1854, 0.6534], ["Al", 0.2759, 0.6391, 0.7659], ["Al", 0.4581, 0.3336, 0.7304], ["Al", 0.8402, 0.8446, 0.9427], ["O", 0.6532, 0.7963, 0.6457], ["Lu", 0.9486, 0.1569, 0.6819], ["O", 0.0856, 0.363, 0.8053], ["N", 0.537, 0.4961, 0.7544], ["O", 0.3085, 0.1549, 0.9593], ["N", 0.835, 0.1782, 0.9563], ["N", 0.1543, 0.6751, 0.7454], ["Al", 0.6824, 0.0058, 0.9427], ["O", 0.8067, 0.5162, 0.8554], ["O", 0.3191, 0.3926, 0.9149], ["Lu", 0.0256, 0.0485, 0.8814], ["O", 0.0506, 0.7414, 0.885], ["Al", 0.8457, 0.3547, 0.9468], ["Al", 0.3398, 0.3239, 0.948], ["Al", 0.499, 0.6732, 0.6648], ["O", 0.5178, 0.3268, 0.8437], ["O", 0.4419, 0.7425, 0.7497], ["O", 0.4737, 0.5072, 0.6489]]}, "definitions": "The barrier for holes is the channel's valence edge less the insulator's, and that for electrons is the insulator's conduction edge less the channel's. By our own rule, the glass's valence edge passes over one filled level for every 20 anions, which in oxides usually puts it 0.2 to 0.7 eV under the highest, and with nitrogen can put it further. Its conduction edge passes over up to as many empty levels that are spread over fewer than ten atoms.", "run_times": ["r²SCAN and HSE06 on the channel's crystal (4 atoms): 11 s on 16 vCPUs (Intel Xeon).", "melt, quench and vibrations of the glass with PET-MAD, 6 runs (122 atoms): 2,186 to 2,506 s each on 4 vCPUs (AMD EPYC).", "r²SCAN relaxation of the glass in the DFT code, 6 runs (122 atoms): 172 to 627 s each on 16 vCPUs (AMD EPYC, Intel Xeon).", "levels of the glass in the DFT code, once with HSE06 and twice with dielectric-dependent PBE0, 6 runs (122 atoms): 349 to 1,101 s each on 16 vCPUs (AMD EPYC, Intel Xeon).", "melt and quench of the insulator on the channel with PET-MAD, 10 runs (298 atoms): 1,158 to 2,113 s each on 16 vCPUs (AMD EPYC).", "r²SCAN relaxation of the stack in the DFT code, 10 runs (388 atoms): 337 to 1,440 s each on 16 vCPUs (AMD EPYC, Intel Xeon)."]}